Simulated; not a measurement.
{"formula": "YbRuIrGe2", "space_group": "I-4m2", "property": "plasma frequency and Fermi velocity", "method": {"name": "r²SCAN", "program": "The DFT code and BoltzTraP2 26.3.1", "known_error": "In our tests on 28 metals, its plasma frequencies missed the measured ones by 13% in the median and were mostly too high, most of all in the magnets Fe and FeSn, at 1.7 and 2.6 times the measured."}, "notes": ["BoltzTraP2 interpolated the bands from 210 irreducible k-points. The sums over the Fermi surface are at 300 K, without spin–orbit coupling. The plasma frequency is Drude's, unscreened. All electrons are taken to have one mean free path λ, which isn't calculated. Correlations that make electrons heavier are left out.", "These are the figures of the magnetic order that is given, and can change much with that order.", "The remaining notes are on the crystal's structure and ground state.", "r²SCAN binds trivalent Yb too weakly, by about 0.6 eV for each Yb atom beyond its usual error, and divalent YbCl₂ by 0.4, in our tests against measurement. It also puts Yb's filled 4f levels too high, which narrows the gap of a compound of divalent Yb or closes it."], "caution": "The crystal's structure or ground state is in some doubt; see the notes after the results.", "values": {"plasma_frequency_eV": 3.55, "rms_fermi_velocity_1e5_m_per_s": 3.23, "resistivity_times_mean_free_path_1e-16_ohm_m2": 16.2, "lowest_plasma_frequency_eV": 3.17, "highest_plasma_frequency_eV": 4.21, "resistivity_times_mean_free_path_along_best_axis_1e-16_ohm_m2": 11.0, "resistivity_times_mean_free_path_along_worst_axis_1e-16_ohm_m2": 21.1, "spin_polarisation_of_current_percent": 40}, "structure": {"cell": {"a": 4.194, "c": 10.026}, "sites": [["Yb", "2a", 0, 0, 0], ["Ru", "2c", 0, 0.5, 0.25], ["Ir", "2d", 0, 0.5, 0.75], ["Ge", "4e", 0, 0, 0.3726]], "relaxed_in": "r²SCAN", "starting_structure": "a calculated one from the Open Quantum Materials Database"}, "ground_state": {"method": "r²SCAN", "program": "dft", "energy_above_hull_meV_per_atom": 0, "magnetic_order": "ferromagnetic", "kind_of_order_is_decided_in_this_method": false}, "notes_on_the_results": {"notes": ["The plasma frequency is 3.17 eV in the ab plane and 4.21 along c, with a root mean square of 3.55.", "The resistivity times λ is 21.1 × 10⁻¹⁶ Ω m² in the ab plane and 11.0 along c, with a harmonic mean of 16.2.", "The mean plasma frequency is 2.97 eV for the majority spin and 1.95 eV for the minority spin, which add in squares. In these sums the two spins have 0.18 and 0.63 states per eV and atom, with root-mean-square velocities of 5.70 and 2.02 × 10⁵ m/s. With one relaxation time, the current's spin polarisation is 40%, in favour of the majority spin.", "The remaining notes are on the crystal's structure and ground state.", "The magnetic order is undecided, since the lowest states are too close to rank with confidence. DFT often gives a metal weak moments that the real one lacks, so this one's may not be real.", "Spin–orbit coupling takes the ground state's density of states at the Fermi level from 0.79 to 1.30 per eV per atom. So large a change may come from a sharp peak, and is then unreliable."]}, "run_times": {"this_property": ["r²SCAN single point with band energies (5 atoms, 1,152 k-points, bands at 89 k-points, spin-polarised): 2.1 min on 4 vCPUs (Intel Xeon).", "r²SCAN single point with band energies, 2 runs (5 atoms, 1,152 k-points, spin-polarised): 39 s (bands at 210 k-points) and 43 s (bands at 320 k-points) on 16 vCPUs (Intel Xeon).", "BoltzTraP2, band interpolation and Boltzmann transport, 2 runs (5 atoms, 14 bands): 16 s (89 irreducible k-points) and 16 s (210 irreducible k-points) on 4 vCPUs (Intel Xeon).", "Together these used 32 vCPU-minutes."]}}